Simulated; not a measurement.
{"formula": "AgTiF5", "space_group": "Immm", "property": "phonon spectrum", "method": {"name": "harmonic phonons by finite displacements in r²SCAN", "program": "Our DFT code for the forces and phonopy 4.13 for the interpolation, with our own scripts for the force constants and sums", "known_error": "In our tests of r²SCAN, 11 of 136 crystals with a measured structure had an imaginary mode, and in 7 crystals whose lowest mode was at 20i to 73i cm⁻¹, VASP's lay within 9 cm⁻¹ of it."}, "notes": ["The force constants are from frozen waves at 12 distinct wavevectors, on a superlattice that is at least 15 Å across.", "The LO–TO splitting is from Born charges and ε∞ found by perturbation theory in our DFT code with r²SCAN.", "The optical frequencies at Γ are without the shift of the longitudinal modes.", "The zone's boundary is listed only where a wave doubles the cell.", "The dispersion's lines are in the reciprocal axes of the conventional cell, and run from Γ up to the wave that doubles the primitive cell. A point with * is interpolated, which is least sure for the lowest branches, and can make a real mode imaginary. At ζ = 0 the longitudinal modes have their shift for that direction.", "A negative frequency is an imaginary one.", "Wavevectors q are in the reciprocal axes of the conventional cell.", "The remaining notes are on the crystal's structure and ground state.", "r²SCAN puts Cu's and Ag's filled d levels too high, so such a compound's gap is typically 1 to 2 eV too narrow, and can close."], "caution": "Some of these results are doubtful; see the notes after them.", "structure": {"cell": {"a": 3.897, "b": 6.775, "c": 8.36}, "sites": [["Ag", "2a", 0, 0, 0], ["Ti", "2c", 0.5, 0.5, 0], ["F", "2d", 0.5, 0, 0.5], ["F", "4h", 0, 0.274, 0.5], ["F", "4i", 0, 0, 0.281]], "relaxed_in": "r²SCAN", "starting_structure": "a calculated one from the Alexandria database"}, "values": {"has_imaginary_modes": true, "most_imaginary_frequency_cm-1": -34, "most_imaginary_at": "q = (1/2, 1/2, 0)", "highest_frequency_cm-1": 749, "optical_frequencies_at_gamma_cm-1": [-23, 40, 81, 99, 128, 152, 164, 176, 190, 198, 277, 279, 294, 454, 482, 560, 609, 620], "highest_longitudinal_frequency_at_gamma_cm-1": 749, "frequencies_at_zone_boundary_cm-1": {"q = (1/2, 1/2, 0)": [-34, 26, 52, 53, 66, 107, 108, 117, 135, 206, 245, 261, 268, 275, 287, 431, 472, 517, 580, 619, 645], "q = (1/2, 0, 1/2)": [-27, 10, 34, 84, 103, 106, 108, 114, 114, 213, 236, 255, 270, 272, 283, 433, 492, 517, 546, 627, 647], "q = (0, 0, 1)": [9, 14, 29, 34, 48, 91, 95, 137, 156, 162, 175, 191, 197, 267, 288, 304, 454, 543, 568, 610, 655], "q = (0, 1/2, 1/2)": [28, 37, 60, 60, 82, 83, 96, 113, 153, 157, 162, 174, 225, 275, 280, 297, 454, 497, 569, 610, 720]}, "dispersion_cm-1": {"(ζ, 0, 0)": {"ζ = 0": [-23, 0, 0, 0, 54, 81, 128, 140, 152, 164, 176, 198, 277, 279, 292, 294, 482, 560, 595, 609, 620], "ζ = 1/4*": [-19, 12, 52, 67, 77, 93, 107, 122, 133, 201, 229, 234, 275, 275, 286, 344, 486, 553, 558, 616, 644], "ζ = 1/2": [-32, 14, 32, 54, 82, 104, 115, 115, 136, 216, 236, 260, 270, 273, 283, 434, 492, 519, 546, 619, 646], "ζ = 7/12*": [-33, 21, 36, 62, 74, 100, 113, 121, 138, 212, 235, 252, 269, 281, 283, 417, 491, 521, 549, 624, 647], "ζ = 3/4*": [7, 30, 46, 62, 77, 95, 96, 134, 142, 193, 224, 229, 268, 282, 295, 316, 483, 534, 560, 636, 640], "ζ = 1": [9, 14, 29, 34, 48, 91, 95, 137, 156, 162, 175, 191, 197, 267, 288, 304, 454, 543, 568, 610, 655]}, "(0, ζ, 0)": {"ζ = 0": [-23, 0, 0, 0, 40, 99, 113, 128, 153, 164, 176, 190, 198, 277, 283, 294, 454, 482, 609, 620, 690], "ζ = 1/4*": [-12, 11, 27, 39, 44, 94, 105, 129, 153, 163, 168, 176, 217, 275, 283, 296, 454, 484, 608, 625, 687], "ζ = 1/2": [10, 30, 35, 60, 76, 81, 86, 131, 155, 157, 163, 175, 225, 272, 286, 300, 454, 490, 602, 636, 669], "ζ = 3/4*": [22, 28, 36, 52, 52, 89, 91, 135, 156, 162, 169, 175, 217, 269, 288, 303, 454, 509, 597, 629, 649], "ζ = 1": [9, 14, 29, 34, 48, 91, 95, 137, 156, 162, 175, 191, 197, 267, 288, 304, 454, 543, 568, 610, 655]}, "(0, 0, ζ)": {"ζ = 0": [-23, 0, 0, 0, 40, 81, 99, 151, 152, 164, 177, 190, 198, 277, 279, 296, 454, 482, 560, 609, 749], "ζ = 1/4*": [-19, 5, 10, 42, 53, 83, 99, 141, 153, 163, 176, 191, 198, 274, 282, 294, 454, 488, 561, 610, 739], "ζ = 1/2": [-9, 10, 22, 46, 86, 94, 98, 114, 154, 161, 175, 192, 198, 271, 285, 294, 454, 507, 564, 610, 712], "ζ = 3/4*": [6, 13, 31, 48, 64, 90, 96, 128, 155, 161, 175, 192, 197, 268, 287, 300, 454, 530, 567, 609, 677], "ζ = 1": [9, 14, 29, 34, 48, 91, 95, 137, 156, 162, 175, 191, 197, 267, 288, 304, 454, 543, 568, 610, 655]}}, "density_of_states": {"bin_width_cm-1": 40, "percent_of_modes": [9, 11, 13, 9, 4, 8, 9, 8, 1, 1, 1, 3, 6, 1, 4, 5, 4, 1, 0], "percent_imaginary": 2.0}, "mean_frequency_cm-1": null, "zero_point_energy_meV_per_atom": null, "vibrational_entropy_J_per_K_mol_atoms": null, "isochoric_heat_capacity_J_per_K_mol_atoms": null}, "ground_state": {"method": "r²SCAN", "program": "our DFT code", "energy_above_hull_meV_per_atom": 5, "magnetic_order": "none"}, "notes_on_the_results": {"notes": ["There are imaginary modes at 8 of the 12 wavevectors that were calculated. The lowest calculated mode is 34i cm⁻¹ at q = (1/2, 1/2, 0). It has 100% of its kinetic energy on F. F moves furthest. So the crystal would distort at 0 K, unless zero-point motion prevents it. Heat can make such a structure stable, which harmonic phonons can't show.", "The sums over the modes don't count as values, since they need every mode to be real. With every imaginary mode, which is 2.0% of all, taken as a real one of the same size, the sums over the zone give a mean frequency of 254 cm⁻¹, a zero-point energy of 47.3 meV per atom, and at 298 K an entropy of 32.2 and a heat capacity of 21.1 J/(K·mol of atoms). The lowest gap in the spectrum runs from 434 to 454 cm⁻¹."]}, "run_times": {"this_property": ["Our DFT code, r²SCAN single point, 11 runs (7 atoms, 256 k-points): 8 to 28 s each on 4 vCPUs (AMD EPYC), summing to 4.0 min.", "Our DFT code, r²SCAN single point, 68 runs: from 7 s (14 atoms, 128 k-points) to 27 s (28 atoms, 64 k-points) on 16 vCPUs (AMD EPYC), summing to 20 min.", "Our DFT code, r²SCAN DFPT permittivity and Born charges with their ground state (7 atoms, 144 k-points, further k-points of its own for the field's response): 9 s on 16 vCPUs (AMD EPYC).", "phonopy, phonon spectrum and thermal properties from given force constants (7 atoms): 2 s on 4 vCPUs (AMD EPYC).", "phonopy, phonon density of states from given force constants (7 atoms): 1 s on 4 vCPUs (AMD EPYC).", "phonopy, phonon dispersion from given force constants (7 atoms): 2 s on 4 vCPUs (AMD EPYC).", "Together these used 5.7 vCPU-hours."]}}